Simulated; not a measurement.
{"material": "Pm-3m Ti₃AlN(110) on P2₁/m Nb₂Se₃(10-1)", "family": "joints between two conductors", "design": {"substrate": "Nb2Se3", "film": "Ti3AlN", "fit": 1}, "method": "One abrupt interface between two stoichiometric slabs in vacuum, at 0 K, with the film strained to the substrate. Each crystal was relaxed beforehand in r²SCAN+rVV10 in VASP. The learned potential PET-MAD ranked its faces and endings, and with D3 chose the arrangement, and but for a ferromagnet set the film's thinning and inner displacements and each slab's far face, which DFT holds as they are. r²SCAN+rVV10 in our DFT code (PAW, 480 eV, dipole correction) relaxed up to 6 Å on each side of the interface, and the same atoms of each slab alone, for up to three pairs of endings. The values are those of the pair with the highest work of separation less what its two cuts cost in the potential.", "check_against_measurements": {"summary": "The works were compared with published values for 30 pairs. The 6 pairs of solid elements, whose values rest on estimated surface energies, were 0.27 J/m² off (root mean square), but the 24 of a metal on a carbide, nitride or boride, mostly measured as liquid drops and then raised by 28% (the median by which the solid metals' calculated surface energies exceed their liquids' measured surface tensions), were 1.3 J/m² too high on average, and their differences hardly beat predicting none (1.15 against 1.26 J/m²). The work functions of 41 faces, nearly all of elements, were 0.31 eV off, and 0.11 eV too low on average. Works between other compounds, and the distance, are unchecked. About a fifth of the library was added after this comparison: most of its magnets, ordered alloys and semimetals, every crystal of over 24 atoms, and those with Pr, Nd or a noble gas.", "properties": {"work of separation": {"bar": "missed, with an error in a change of 1.18 J/m², against a bar of 0.45 and 1.44 for predicting no change", "least_change_taken_as_resolved": "1.45 J/m²"}, "contact potential": {"bar": "missed, with an error in a change of 0.41 eV, against a bar of 0.30 and 0.82 for predicting no change", "least_change_taken_as_resolved": "0.45 eV"}}}, "known_limit": "Where a line on other endings gives only their values, their warnings weren't printed. Such an ending may have a field, charge in its bands, next to no gap or rearranged atoms, as about half of those in a test of junctions did.", "warnings": ["Nothing tests whether the two crystals would react, or whether this interface could be grown. Other faces, endings or oxygen contents can give very different values."], "substrate": {"formula": "Nb2Se3", "space_group": "P2_1/m", "lattice_lengths_A": [6.554, 3.453, 9.237], "face": "(10-1)", "cells_in_the_ending": 1, "outer_planes_before_relaxing": "Se₂, NbSe at 0.6 Å, Nb₂ at 1.8 Å, NbSe at 3.1 Å", "bare_work_function_eV": 4.84}, "film": {"formula": "Ti3AlN", "space_group": "Pm-3m", "lattice_lengths_A": [4.11, 4.11, 4.11], "face": "(110)", "cells_in_the_ending": 1, "outer_planes_before_relaxing": "Ti₂, TiAlN at 1.5 Å, Ti₂ at 2.9 Å", "bare_work_function_eV": 3.5}, "fit": "3 cells of Ti₃AlN(110) on 2 of Nb₂Se₃(10-1), with [1-11] along [010], in 68.8 Å² and 100 atoms; the film is strained by −1.0% and −3.0% in the plane and +2.1% along its normal", "values": {"work_of_separation_J_per_m2": 2.74, "shortest_distance_across_A": 2.51, "contact_potential_eV": -1.35}, "standard_errors": {}, "definitions": {"work_of_separation_J_per_m2": "The energy to part the interface into two relaxed slabs, with the film still strained.", "shortest_distance_across_A": "The shortest distance between an atom of the substrate and one of the film.", "contact_potential_eV": "The film's work function less the substrate's, on the bare faces that join."}, "search": ["the learned potential PET-MAD, with D3's dispersion, relaxed 32 placings of 3 pairs of endings, and has a work of separation of 3.00 J/m² for this one", "Nb₂Se₃ ends, before relaxing and in one cell of its face, in Se₂, NbSe at 0.6 Å, Nb₂ at 1.8 Å, NbSe at 3.1 Å", "Ti₃AlN ends, before relaxing and in one cell of its face, in Ti₂, TiAlN at 1.5 Å, Ti₂ at 2.9 Å"], "other_endings": ["in the same DFT with Ti₃AlN ending in Ti, TiAlN at 1.5 Å, Ti₂ at 2.9 Å, which ranks 0.61 J/m² behind: contact potential −1.88 eV and work of separation 2.10 J/m²"], "bonding": "shortest distance across 2.51 Å (Ti–Se, the film's atom first); contacts within 1.17 times their covalent radii and 0.7 Å of both atoms' shortest: Ti–Se 24.7 per nm² at 2.51–3.15 Å, Ti–Nb 4.4 per nm² at 2.87–3.20 Å", "structure": {"cell_A": [[6.906, 0.0, 0.0], [0.0, 9.964, 0.0], [0.0, 0.0, 35.84]], "symbols": "Se Se Se Nb Nb Nb Nb Se Se Se Se Se Se Nb Nb Nb Nb Se Se Se Se Se Se Nb Nb Nb Nb Se Se Se Se Se Se Nb Nb Nb Nb Se Se Se Ti Al N Ti Ti Ti Al N Ti Ti Ti Al N Ti Ti Ti Al N Ti Ti Ti Al N Ti Ti Ti Al N Ti Ti Ti Al N Ti Ti Ti Al N Ti Ti Ti Al N Ti Ti Ti Al N Ti Ti Ti Al N Ti Ti Ti Al N Ti Ti", "substrate_atoms": 40, "positions_from_the_learned_potential_A": [[0.87, 9.72, 7.24], [2.59, 6.45, 7.11], [0.87, 3.46, 7.61], [2.6, 1.62, 8.07], [2.59, 8.32, 8.82], [0.86, 5.9, 8.95], [0.87, 2.66, 10.12], [2.59, 0.77, 10.41], [0.87, 7.8, 10.62], [2.59, 4.66, 10.76], [0.87, 2.49, 13.07], [2.67, 9.37, 13.11], [0.9, 6.37, 13.37], [2.66, 4.51, 13.68], [2.89, 1.29, 14.79], [1.21, 8.59, 15.0], [1.03, 5.51, 15.76], [2.68, 3.57, 16.15], [0.87, 0.81, 16.28], [2.48, 7.31, 16.92], [4.32, 9.72, 7.24], [6.04, 6.45, 7.11], [4.32, 3.46, 7.61], [6.05, 1.62, 8.07], [6.04, 8.32, 8.82], [4.31, 5.9, 8.95], [4.32, 2.66, 10.12], [6.05, 0.77, 10.41], [4.32, 7.8, 10.62], [6.05, 4.66, 10.76], [4.32, 2.54, 12.92], [6.09, 9.33, 13.42], [4.31, 6.45, 13.44], [5.99, 4.52, 13.66], [5.74, 1.42, 14.8], [4.15, 8.67, 15.09], [4.29, 5.57, 15.87], [6.13, 3.8, 16.16], [4.46, 0.6, 16.99], [6.12, 7.48, 16.36], [4.31, 5.65, 28.73], [2.01, 7.31, 28.37], [5.46, 7.31, 28.52], [4.29, 8.17, 27.16], [6.63, 6.45, 27.16], [2.01, 7.31, 25.53], [4.31, 5.65, 25.62], [3.16, 8.97, 25.63], [6.62, 6.47, 24.13], [4.31, 8.14, 24.14], [4.32, 5.65, 22.7], [1.99, 7.34, 22.64], [5.47, 7.32, 22.65], [4.24, 8.15, 21.22], [6.56, 6.55, 21.07], [1.97, 7.32, 19.65], [4.33, 5.61, 19.83], [3.19, 8.92, 19.64], [6.4, 5.72, 18.14], [4.55, 7.95, 18.33], [6.61, 8.97, 28.73], [4.31, 0.66, 28.37], [0.86, 0.67, 28.52], [6.59, 1.52, 27.16], [2.03, 9.77, 27.16], [4.31, 0.66, 25.53], [6.61, 8.97, 25.62], [5.46, 2.32, 25.63], [2.01, 9.79, 24.13], [6.61, 1.5, 24.14], [6.59, 8.99, 22.69], [4.26, 0.67, 22.65], [0.87, 0.66, 22.64], [6.49, 1.49, 21.26], [1.94, 9.86, 21.04], [4.33, 0.63, 19.7], [6.64, 8.98, 19.77], [5.43, 2.35, 19.7], [2.27, 9.64, 17.97], [6.72, 1.35, 18.47], [2.01, 2.33, 28.73], [6.61, 3.99, 28.37], [3.16, 3.99, 28.52], [1.99, 4.84, 27.16], [4.33, 3.13, 27.16], [6.61, 3.98, 25.53], [2.01, 2.33, 25.62], [0.86, 5.65, 25.63], [4.31, 3.15, 24.13], [2.01, 4.82, 24.14], [1.94, 2.37, 22.64], [6.6, 4.01, 22.69], [3.15, 3.99, 22.67], [2.02, 4.97, 21.24], [4.21, 3.16, 21.14], [6.7, 3.87, 19.98], [2.04, 2.33, 19.67], [0.84, 5.6, 19.63], [4.56, 3.26, 18.11], [2.25, 4.87, 18.33]], "relaxed_positions_A": [[0.87, 9.72, 7.24], [2.59, 6.45, 7.11], [0.87, 3.46, 7.61], [2.6, 1.62, 8.07], [2.59, 8.32, 8.82], [0.86, 5.9, 8.95], [0.87, 2.66, 10.12], [2.59, 0.77, 10.41], [0.87, 7.8, 10.62], [2.59, 4.66, 10.76], [0.86, 2.5, 13.13], [2.66, 9.39, 13.18], [0.87, 6.4, 13.36], [2.63, 4.52, 13.68], [2.89, 1.3, 14.83], [1.21, 8.52, 15.03], [1.0, 5.5, 15.73], [2.68, 3.6, 16.2], [0.88, 0.76, 16.34], [2.46, 7.22, 17.01], [4.32, 9.72, 7.24], [6.04, 6.45, 7.11], [4.32, 3.46, 7.61], [6.05, 1.62, 8.07], [6.04, 8.32, 8.82], [4.31, 5.9, 8.95], [4.32, 2.66, 10.12], [6.05, 0.77, 10.41], [4.32, 7.8, 10.62], [6.05, 4.66, 10.76], [4.32, 2.55, 12.97], [6.05, 9.34, 13.48], [4.29, 6.46, 13.44], [6.0, 4.54, 13.67], [5.75, 1.45, 14.86], [4.1, 8.67, 15.17], [4.29, 5.58, 15.82], [6.11, 3.8, 16.21], [4.41, 0.64, 17.01], [6.1, 7.49, 16.45], [4.34, 5.57, 28.81], [2.04, 7.23, 28.45], [5.5, 7.23, 28.6], [4.33, 8.09, 27.24], [6.66, 6.37, 27.24], [2.04, 7.23, 25.61], [4.35, 5.57, 25.7], [3.19, 8.89, 25.71], [6.65, 6.39, 24.21], [4.35, 8.06, 24.22], [4.33, 5.6, 22.8], [2.01, 7.29, 22.72], [5.5, 7.25, 22.72], [4.24, 8.15, 21.34], [6.54, 6.51, 21.13], [1.97, 7.28, 19.73], [4.34, 5.55, 19.92], [3.22, 8.86, 19.71], [6.44, 5.67, 18.2], [4.53, 7.8, 18.44], [6.65, 8.89, 28.81], [4.34, 0.59, 28.45], [0.89, 0.59, 28.6], [6.63, 1.45, 27.24], [2.06, 9.69, 27.24], [4.34, 0.58, 25.61], [6.65, 8.89, 25.7], [5.5, 2.25, 25.71], [2.05, 9.71, 24.21], [6.65, 1.42, 24.22], [6.61, 8.94, 22.77], [4.27, 0.62, 22.72], [0.89, 0.6, 22.7], [6.45, 1.41, 21.34], [1.94, 9.86, 21.07], [4.33, 0.59, 19.71], [6.63, 8.93, 19.84], [5.44, 2.31, 19.74], [2.28, 9.54, 18.05], [6.74, 1.3, 18.55], [2.04, 2.25, 28.81], [6.65, 3.91, 28.45], [3.2, 3.91, 28.6], [2.02, 4.77, 27.24], [4.36, 3.05, 27.24], [6.65, 3.91, 25.61], [2.04, 2.25, 25.7], [0.89, 5.57, 25.71], [4.35, 3.07, 24.21], [2.04, 4.74, 24.22], [1.93, 2.32, 22.66], [6.61, 3.94, 22.75], [3.17, 3.93, 22.73], [2.0, 4.96, 21.35], [4.19, 3.11, 21.19], [6.73, 3.81, 20.05], [2.05, 2.31, 19.69], [0.86, 5.54, 19.7], [4.6, 3.22, 18.17], [2.29, 4.86, 18.41]], "largest_force_eV_per_A": 0.06}, "run_times": ["structure search with the learned potential PET-MAD and D3 (100 atoms): 226 s on 16 vCPUs (AMD EPYC).", "r²SCAN+rVV10 relaxation of a slab in our DFT code, 5 runs (40 to 100 atoms): 29 to 231 s each on 16 vCPUs (AMD EPYC, Intel Xeon).", "r²SCAN+rVV10 single point of a slab in our DFT code, 5 runs (40 to 100 atoms): 50 to 353 s each on 16 vCPUs (AMD EPYC, Intel Xeon)."]}